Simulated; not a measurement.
{"property": "formation energy and charge levels of a defect in a 2D semiconductor or insulator", "host": "monolayer WS₂ (2H) under 2% biaxial compression", "formula": "WS2", "defect": "an adatom of Bi", "symbol": "Bi_ad", "series": ["Adatoms on monolayer WS₂ under 2% biaxial compression, with what is put in changing", "Bi_ad in monolayer WS₂, with the biaxial strain changing"], "method": "Plane-wave PAW DFT in our DFT code, on a free-standing monolayer that repeats only in its plane, with no symmetry and no vibrations. r²SCAN+rVV10 made 88 rough relaxations in a cell of 48 sites at one k-point, from different sites, remade bonds, random moves and net spins, and from the lowest neutral shapes among 120 relaxations in a learned potential. The search had no starts from the learned potential PET-MAD. In 3,051 other cases its starts gave a neutral form over 0.1 eV (4% of a typical gap) below the other first starts' in 1.0%, and such a form of another defect in 2.4%. That test covered only neutral states. r²SCAN+rVV10 relaxed the lowest few at each charge in the main cell of 108 sites at Γ, and HSE06, which has no dispersion here, relaxed the lowest few of those, and each charge's shape at the next. r²SCAN+rVV10 also tried HSE06's lowest. rev-vdW-DF2 relaxed only r²SCAN+rVV10's lowest, or failing that HSE06's. Each of these three functionals has its own lattice, which is strained and held. Forces were brought under 0.025 eV/Å. The charges from −2 to +2 were tried. The screened hybrid is a single point on HSE06's structure. It is r²SCAN with a share of exact exchange that follows the sheet's calculated screening, from 7% at short range to 100% at long range. Spin–orbit coupling is only in the values that name it, which are single points with any moment along the normal. Each listed charge's lowest state in the main cell was tested by our DFT code's search for lower electronic states. A charged cell is corrected to a lone defect by our own form of the dielectric-slab correction (after Komsa and others, Phys. Rev. X 4, 031044), with r²SCAN+rVV10's static polarisabilities and the far atoms' potentials.", "lab_check_and_known_error": "This kind missed its lab check for levels, sites and ionisation energies, and passed it for the type of doping. The levels were measured by tunnelling in Mo and W dichalcogenides on substrates, while these sheets are free, and are themselves uncertain by 0.1 to 0.35 eV. With spin–orbit shifts added, HSE06's one-electron levels missed 21 measured depths by 0.30 eV on average (14% of the gap, against a mark of 10%), mostly by being shallower, and ordered 87% of clearly different pairs rightly. Its charge transition levels missed 12 by 0.29 eV (15%), the screened hybrid's by 0.27 (14%), and both ordered only 55% rightly. HSE06 had the measured type of doping in 24 of 26 cases, and the site, shape or spin in 10 of 14, some of them measured on thicker crystals, and two hosts' ionisation energies missed by 3% on average. Before doubtful measurements were set aside those were 25 of 29, 10 of 15 and, for three hosts, 6%. No formation energy was checked against a measurement. In r²SCAN+rVV10, and mostly in Mo and W dichalcogenides, a cell about twice as large moved formation energies and levels by 0.02 eV on average (under 1% of the mean energy or gap), though a shallow carrier's can move by 0.2. In that functional VASP repeated 49 formation energies to 0.02 eV on average (0.7% of their mean size), and 99 levels to under 0.01 eV (0.3% of the gap). In 59 cases from across this kind, a search with three times the starts found an HSE06 state that was over 0.1 eV lower (4% of a typical gap) at 10 of 195 charges, by up to 0.85 eV, though at none in a Mo or W dichalcogenide.", "definitions": "A defect counts as named while its guests stay near their sites and no other atom leaves its own by most of a bond. Other defects of the same atoms, such as swaps, weren't searched in full. Charge transition levels are thermodynamic, between the lowest shapes and spins found at each charge, and include the weakly screened energy of charging a sheet in vacuum. Of the band gaps, only the screened hybrid's and G₀W₀'s have that energy too, so a level just beyond another method's edge (a negative depth) can be inside a free sheet's gap. The screened hybrid's depths can be a few tenths of an eV too large, as its gap is mostly wider than G₀W₀'s and lacks spin–orbit coupling. A substrate or a dielectric would narrow the gap, and make donors and acceptors shallower. A carrier spreads over the cell if its mean weight on the outer half of the atoms is over 60% of that on all. A charge that is only such a carrier isn't counted, and a method that doesn't hold a charge has no value for its levels. A defect that is positive at mid-gap acts as a donor, and one that is negative as an acceptor, while a neutral one may still be a deep trap. There two charges are given where a level lies within 0.1 eV, and a neutral defect's spread carrier counts as given up. The screening length is 2π times the in-plane polarisability. One-electron levels are Kohn–Sham eigenvalues above that method's valence band, aligned by the far atoms with no charge correction. They're among the ten bands on either side of the last filled one, less those that spread over the cell. Without spin or spin–orbit coupling each holds two electrons. HSE06's solid reservoirs have r²SCAN+rVV10's cells, which are scaled to its own minimum unless they hold layers, chains or molecules. In a limit that is rich in one of the host's elements, the monolayer sets the other's, and no further compound is considered. A method in which the monolayer is unstable against its elements has no such limits. Heights count from the bent sheet, and nearest atoms are in Å from the defect's middle, with z along the normal. Moments are Hirshfeld's. A small v is a vacancy.", "notes": ["Bi_ad(+1) ended with other moments in r²SCAN+rVV10 with spin–orbit coupling than it started with.", "Bi_ad(0) is counted, in r²SCAN+rVV10 and the runs that start from it, with another shape. There: One Bi lies 3.14 Å beyond the sheet's outer plane of atoms, in a hollow, with 3 S at 3.60 and 3.62 (×2) Å. No covalent bond's length joins the Bi to the sheet.", "Bi_ad(-1) has another spin within 0.05 eV in HSE06, so its spin is undecided.", "Bi_ad(-1) has its shortest bond at 3.37 Å in r²SCAN+rVV10, which has dispersion, against HSE06's 3.50.", "At the charge +2, HSE06 didn't hold a further hole at the defect.", "At the charge -2, HSE06 didn't hold a further electron at the defect.", "In the screened hybrid the charge -1 is stable over less than 0.15 eV, which is within the method's error."], "host_values": {"lattice_constants_Å": {"HSE06": [3.096], "r²SCAN+rVV10": [3.107], "rev-vdW-DF2": [3.11]}, "bonds_in_HSE06_Å": {"W–S": [2.39]}, "band_gap_eV": {"HSE06": 2.55, "screened hybrid": 3.12, "r²SCAN+rVV10": 2.11, "rev-vdW-DF2": 1.87, "r²SCAN+rVV10 with spin–orbit coupling": 1.76}, "valence_band_from_the_vacuum_eV": {"HSE06": -6.03, "screened hybrid": -6.36, "r²SCAN+rVV10": -5.87, "rev-vdW-DF2": -5.84, "r²SCAN+rVV10 with spin–orbit coupling": -5.65}, "static_screening_length_in_r²SCAN+rVV10_Å": 36.9, "formation_energy_eV_per_formula_unit": {"HSE06": -2.7, "r²SCAN+rVV10": -2.5, "rev-vdW-DF2": -2.45}}, "formation_energy_when_neutral_eV": {"caution": "Some of these results are doubtful; see the notes after them.", "from solid Bi (R-3m)": {"HSE06": 2.26, "r²SCAN+rVV10": 2.27, "rev-vdW-DF2": 2.45}, "notes_on_the_results": {"caution": ["At the charge 0, r²SCAN+rVV10 has another shape or spin than HSE06, and rev-vdW-DF2 starts from that."]}}, "energy_released_as_the_free_neutral_atom_joins_the_sheet_eV": {"HSE06": 0.04, "r²SCAN+rVV10": 0.28, "rev-vdW-DF2": 0.34}, "charge_with_the_Fermi_level_at_mid_gap": {"HSE06": "0", "screened hybrid": "0", "r²SCAN+rVV10": "0", "rev-vdW-DF2": "0"}, "charges_stable_within_the_gap": {"HSE06": [1, 0], "screened hybrid": [1, 0, -1]}, "charge_transition_levels": [{"transition": "(+1/0)", "caution": "Some of these results are doubtful; see the notes after them.", "from_the_vacuum_eV": {"HSE06": -5.57, "screened hybrid": -5.59, "r²SCAN+rVV10": -5.52, "rev-vdW-DF2": -5.51, "r²SCAN+rVV10 with spin–orbit coupling": -5.48}, "above_the_valence_band_eV": {"HSE06": 0.47, "screened hybrid": 0.77, "r²SCAN+rVV10": 0.34, "rev-vdW-DF2": 0.34, "r²SCAN+rVV10 with spin–orbit coupling": 0.17}, "below_the_conduction_band_eV": {"HSE06": 2.08, "screened hybrid": 2.36, "r²SCAN+rVV10": 1.76, "rev-vdW-DF2": 1.54, "r²SCAN+rVV10 with spin–orbit coupling": 1.59}, "notes_on_the_results": {"caution": ["At the charge 0, r²SCAN+rVV10 has another shape or spin than HSE06, and rev-vdW-DF2 starts from that."]}}, {"transition": "(0/-1)", "caution": "Some of these results are doubtful; see the notes after them.", "from_the_vacuum_eV": {"HSE06": -3.23, "screened hybrid": -3.32, "r²SCAN+rVV10": -3.48, "rev-vdW-DF2": -3.8, "r²SCAN+rVV10 with spin–orbit coupling": -3.54}, "above_the_valence_band_eV": {"HSE06": 2.8, "screened hybrid": 3.03, "r²SCAN+rVV10": 2.39, "rev-vdW-DF2": 2.04, "r²SCAN+rVV10 with spin–orbit coupling": 2.11}, "below_the_conduction_band_eV": {"HSE06": -0.25, "screened hybrid": 0.09, "r²SCAN+rVV10": -0.28, "rev-vdW-DF2": -0.17, "r²SCAN+rVV10 with spin–orbit coupling": -0.35}, "notes_on_the_results": {"caution": ["At the charge 0, r²SCAN+rVV10 has another shape or spin than HSE06, and rev-vdW-DF2 starts from that."]}}], "agreement_of_the_methods": "HSE06, r²SCAN+rVV10 and rev-vdW-DF2 agree on the sign of the formation energy from the elements, and span 0.19 eV, or 8% of the largest. HSE06, screened hybrid, r²SCAN+rVV10 and rev-vdW-DF2 agree on its charge at mid-gap. From the vacuum, the 4 functionals' (+1/0) levels span 0.08 eV, or 3% of HSE06's gap. From the vacuum, the 4 functionals' (0/-1) levels span 0.57 eV, or 22% of HSE06's gap.", "states": [{"charge": 1, "method": "HSE06", "net_spin_μB": 2, "structure": "One Bi lies 2.56 Å beyond the sheet's outer plane of atoms, in line with a site of S along the normal, with 1 S at 2.60 Å.", "largest_moments_μB": ["Bi 1.78"], "Bader_charges_e": ["Bi +0.67"], "one_electron_levels_in_the_gap_eV": {"HSE06": ["1.60: up, empty, 47% on Bi, 31% on S, 21% on W", "1.31 (×2): down, empty, 72% on Bi, 18% on S, 10% on W", "2.00: down, empty, 37% on Bi, 36% on S, 28% on W"], "r²SCAN+rVV10 with spin–orbit coupling": ["0.37 (×2): empty", "1.44 (×2): empty"]}, "charge_correction_eV": 1.05, "nearest_atoms": ["Bi 0.00 0.00 4.15", "S 0.00 0.00 1.55", "S -3.11 0.00 1.59", "S -1.55 -2.69 1.59", "S -1.55 2.69 1.59", "S 1.56 -2.69 1.59", "S 1.56 2.69 1.59", "S 3.11 0.00 1.59"]}, {"charge": 0, "method": "HSE06", "net_spin_μB": 3, "structure": "One Bi lies 3.61 Å beyond the sheet's outer plane of atoms, in a hollow, with 3 S at 4.02 Å. No covalent bond's length joins the Bi to the sheet.", "largest_moments_μB": ["Bi 2.84"], "Bader_charges_e": ["Bi +0.05"], "one_electron_levels_in_the_gap_eV": {"HSE06": ["0.21 (×2): up, filled, 95% on Bi", "0.37: up, filled, 82% on Bi, 12% on S, 7% on W"], "r²SCAN+rVV10 with spin–orbit coupling": ["0.12: filled", "0.90: filled"]}, "nearest_atoms": ["Bi 0.00 0.00 5.19", "S -1.54 0.90 1.58", "S 0.01 -1.79 1.58", "S 1.56 0.90 1.58", "S -3.09 -1.79 1.58", "S 0.01 3.58 1.58", "S 3.10 -1.79 1.58"], "next_states_found": [{"higher_by_eV": {"HSE06": 0.41}, "net_spin_μB": 1, "structure": "One Bi lies 2.54 Å beyond the sheet's outer plane of atoms, in line with a site of S along the normal, with 1 S at 2.55 Å."}]}, {"charge": -1, "method": "HSE06", "net_spin_μB": 2, "structure": "One Bi lies 3.04 Å beyond the sheet's outer plane of atoms, in a hollow, with 3 S at 3.50 Å. No covalent bond's length joins the Bi to the sheet.", "largest_moments_μB": ["Bi 2.35"], "Bader_charges_e": ["Bi -0.11"], "one_electron_levels_in_the_gap_eV": {"HSE06": ["0.61 (×2): up, filled, 89% on Bi, 8% on S", "1.13: up, filled, 71% on Bi, 18% on S, 11% on W", "2.20: down, filled, 41% on S, 35% on W, 24% on Bi"], "r²SCAN+rVV10 with spin–orbit coupling": ["0.47: filled", "1.10: filled", "1.62: filled"]}, "charge_correction_eV": 0.95, "nearest_atoms": ["Bi 0.00 0.00 4.63", "S 1.53 0.89 1.61", "S 0.00 -1.77 1.61", "S -1.54 0.88 1.61", "S 3.10 -1.79 1.59", "S 0.00 3.58 1.59", "S -3.10 -1.79 1.59"], "next_states_found": [{"higher_by_eV": {"HSE06": 0.02}, "net_spin_μB": 0, "structure": "One Bi lies 2.47 Å beyond the sheet's outer plane of atoms, in line with a site of S along the normal, with 1 S at 2.45 Å."}]}], "lowest_neutral_shapes_of_the_search": [{"method": "r²SCAN+rVV10, roughly, in the small cell", "above_the_lowest_eV": 0.0, "net_spin_μB": 3, "structure": "One Bi lies 3.13 Å beyond the sheet's outer plane of atoms, in a hollow, with 3 S at 3.60 (×2) and 3.62 Å. No covalent bond's length joins the Bi to the sheet."}, {"method": "r²SCAN+rVV10, roughly, in the small cell", "above_the_lowest_eV": 0.31, "net_spin_μB": 1, "structure": "One Bi lies 2.52 Å beyond the sheet's outer plane of atoms, in line with a site of S along the normal, with 1 S at 2.53 Å."}, {"method": "r²SCAN+rVV10, roughly, in the small cell", "above_the_lowest_eV": 0.48, "net_spin_μB": 1, "structure": "One Bi lies 2.83 Å beyond the sheet's outer plane of atoms, in a hollow, with 3 S at 3.33 (×2) and 3.37 Å."}], "run_times": ["r²SCAN+rVV10 single point in our DFT code (48 atoms): 15 s on 4 vCPUs (AMD EPYC).", "r²SCAN+rVV10 rough relaxations of the search, up to eight in turn, in our DFT code, 17 runs (49 atoms): 82 to 2,937 s each on 4 vCPUs (AMD EPYC, AMD EPYC 9755).", "relaxations with a learned potential, and not DFT (49 atoms): 5 s on one shared H100.", "r²SCAN+rVV10 single point in our DFT code, 5 runs (108 to 109 atoms): 39 to 136 s each on 16 vCPUs (AMD EPYC 9755, Intel Xeon).", "r²SCAN+rVV10 relaxation in our DFT code, 11 runs (109 atoms): 111 to 1,446 s each on 16 vCPUs (AMD EPYC 9755, Intel Xeon 6975P-C).", "HSE06 single point in our DFT code (108 atoms): 9 s on one H200.", "HSE06 relaxation in our DFT code, 10 runs (109 atoms): 12 to 42 s each on one H100.", "HSE06 search for a lower electronic state in our DFT code, 4 runs (109 atoms): 24 to 39 s each on one H100.", "r²SCAN+rVV10 search for a lower electronic state in our DFT code, 4 runs (109 atoms): 230 to 335 s each on 16 vCPUs (AMD EPYC 9755, Intel Xeon 6975P-C).", "screened hybrid single point in our DFT code (108 atoms): 482 s on 16 vCPUs (AMD EPYC).", "screened hybrid single point with a search for a lower electronic state in our DFT code, 3 runs (109 atoms): 57 to 81 s each on one H100.", "rev-vdW-DF2 single point in our DFT code (108 atoms): 51 s on 16 vCPUs (AMD EPYC 9755).", "rev-vdW-DF2 relaxation with a search for a lower electronic state in our DFT code, 3 runs (109 atoms): 139 to 216 s each on 16 vCPUs (AMD EPYC 9755, Intel Xeon 6975P-C).", "r²SCAN+rVV10 spin–orbit single point in our DFT code (108 atoms): 10 s on one H100.", "r²SCAN+rVV10 spin–orbit single point with a search for a lower electronic state in our DFT code, 3 runs (109 atoms): 21 to 33 s each on one H100."]}